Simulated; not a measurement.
{"formula": "BaZrSe3", "space_group": "Pm-3m", "property": "electric field gradients and quadrupole couplings", "method": {"name": "r²SCAN+rVV10", "program": "dft", "known_error": "In our tests on 74 crystals, 83 quadrupole couplings of various elements lay typically 10% from the measured ones, and within 25% four times in five, though small ones can be far off."}, "notes": ["The gradients are for atoms at rest. Vzz is the tensor's principal value of largest size."], "caution": "The crystal's structure or ground state is in some doubt; see the notes after the results.", "values": {"sites": {"Ba": {"Vzz_1e21_V_per_m2": 0.0}, "Zr": {"Vzz_1e21_V_per_m2": 0.0}, "Se": {"Vzz_1e21_V_per_m2": 1.71, "asymmetry": 0.0, "Vzz_axis": "along ⟨100⟩ (towards a neighbouring Zr)"}}}, "structure": {"cell": {"a": 5.238}, "sites": [["Ba", "1a", 0, 0, 0], ["Zr", "1b", 0.5, 0.5, 0.5], ["Se", "3c", 0, 0.5, 0.5]], "relaxed_in": "r²SCAN+rVV10", "starting_structure": "a calculated one from the Alexandria database"}, "ground_state": {"method": "r²SCAN+rVV10", "program": "dft", "energy_above_hull_meV_per_atom": 93, "magnetic_order": "none"}, "notes_on_the_results": {"notes": ["Among the atoms of Se, Vzz lies along 3 different directions.", "By Löwdin's projections, Se's p orbital along the axis of Vzz holds 1.51 electrons, and the two across it 1.61 each on average. These counts move charge from anions to cations, so they compare only between sites with like neighbours, and to about 0.03 electron. In our tests an imbalance of under 0.2 electron followed the gradient poorly.", "The remaining notes are on the crystal's structure and ground state.", "The crystal lies 93 meV per atom above another structure of this formula, one from the Materials Project in space group Pnma.", "In r²SCAN+rVV10, a gap as narrow as this crystal's is often half the real one, or less."]}, "run_times": {"this_property": ["r²SCAN+rVV10 single point with electric field gradients (5 atoms, 256 k-points): 8 s on 4 vCPUs (Intel Xeon).", "r²SCAN+rVV10 single point (5 atoms, 256 k-points): 11 s on 4 vCPUs (Intel Xeon).", "Together these used 76 vCPU-seconds."]}}